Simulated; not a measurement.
{"formula": "Y3Au2In", "space_group": "P4/mmm", "property": "surface energy and work function", "of": {"face": "(1 0 0)", "termination": "half a plane of Au2In, with 3 Y at 1.80 Å beneath it as cut"}, "method": {"name": "r²SCAN on a slab", "program": "dft", "known_error": "In our r²SCAN tests, work functions were 0.2 eV too low on average and up to 0.7 (37 faces of 16 crystals), and five elements' mean surface energies within 21% of measurement; compounds' are untested."}, "notes": ["The surface stress is rough: in our test on one face of a metal, it went from 0.8 to 1.9 N/m with the mesh and the thickness.", "The cut leaves half of one plane on each side, and a face that ends in a whole plane can have very different values.", "The slab is bare and stoichiometric. A learned potential (PET-OMat) chose its cut and starting positions, from which r²SCAN relaxed it, with its middle held. A reconstruction may have been missed, and no other thickness was tried.", "The values leave out spin–orbit coupling."], "values": {"surface_energy_J_per_m2": 1.29, "work_function_eV": 3.88, "tensile_surface_stress_averaged_over_directions_N_per_m": 0.6, "outer_atoms_move_out_from_slab_middle_A": {"Au": -0.24, "In": -0.22}}, "structure": {"cell": {"a": 3.608, "c": 11.165}, "sites": [["Y", "1a", 0, 0, 0], ["Y", "2g", 0, 0, 0.3176], ["Au", "2h", 0.5, 0.5, 0.1634], ["In", "1d", 0.5, 0.5, 0.5]], "relaxed_in": "r²SCAN", "starting_structure": "a calculated one from the Alexandria database", "slab": {"atoms": 48, "thickness_A": 14.4, "surface_cell": {"a": 3.61, "b": 22.33, "gamma": 90.0}}}, "ground_state": {"method": "r²SCAN", "program": "dft", "energy_above_hull_meV_per_atom": 33, "magnetic_order": "none"}, "notes_on_the_results": {"notes": ["The cut breaks 19.9 Y–Au (3.08 to 3.14 Å), 9.9 Y–In (3.26 Å), 7.4 Y–Y (3.61 Å), 5.0 Au–Au (3.61 Å) and 2.5 In–In (3.61 Å) bonds per nm², for the two new faces together.", "Another cut of this face gives 1.34 J/m², as the mean of its two sides."]}, "run_times": {"this_property": ["The learned potential PET-OMat, first guess at the structure, which DFT may not use (6 atoms): 10 s on 4 vCPUs (AMD EPYC).", "The learned potential PET-OMat, screening and relaxations of candidate slabs, 3 runs (at most 112 atoms): from 18 s (1 face) to 3.6 min (14 faces) on 16 vCPUs, summing to 4.7 min.", "r²SCAN relaxation in a fixed cell, 3 runs (cell with vacuum): from 68 s (30 atoms, 30 k-points, 5 steps) to 88 s (48 atoms, 20 k-points, 5 steps) on 16 vCPUs (Intel Xeon), summing to 3.8 min.", "r²SCAN relaxation in a fixed cell (6 atoms, 100 k-points, cell with vacuum, 4 steps): 22 s on 4 vCPUs (Intel Xeon).", "r²SCAN single point, 4 runs: from 28 s (30 atoms, 60 k-points, cell with vacuum) to 65 s (24 atoms, 75 k-points, cell with vacuum) on 16 vCPUs, summing to 3.3 min.", "r²SCAN single point, 4 runs (6 atoms): from 38 s (1,350 k-points) to 96 s (1,560 k-points) on 4 vCPUs (Intel Xeon), summing to 3.9 min.", "Together these used 3.4 vCPU-hours.", "These runs were for 4 cuts of its faces together."]}}